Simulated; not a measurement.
{"formula": "La2Ni3IrSi4", "space_group": "P-4m2", "property": "plasma frequency and Fermi velocity", "method": {"name": "r²SCAN", "program": "The DFT code and BoltzTraP2 26.3.1", "known_error": "In our tests on 28 metals, its plasma frequencies missed the measured ones by 13% in the median and were mostly too high, most of all in the magnets Fe and FeSn, at 1.7 and 2.6 times the measured."}, "notes": ["BoltzTraP2 interpolated the bands from 2890 irreducible k-points. The sums over the Fermi surface are at 300 K, without spin–orbit coupling. The plasma frequency is Drude's, unscreened. All electrons are taken to have one mean free path λ, which isn't calculated. Correlations that make electrons heavier are left out.", "These are the figures of the magnetic order that is given, and can change much with that order."], "caution": "The crystal's structure or ground state is in some doubt; see the notes after the results.", "structure": {"cell": {"a": 4.071, "c": 9.904}, "sites": [["La", "2g", 0, 0.5, 0.2596], ["Ni", "1a", 0, 0, 0], ["Ni", "2g", 0, 0.5, 0.6196], ["Ir", "1b", 0.5, 0.5, 0], ["Si", "1c", 0.5, 0.5, 0.5], ["Si", "1d", 0, 0, 0.5], ["Si", "2g", 0, 0.5, 0.8707]], "relaxed_in": "r²SCAN", "starting_structure": "a calculated one from the Alexandria database"}, "values": {"plasma_frequency_eV": 3.08, "rms_fermi_velocity_1e5_m_per_s": 3.56, "resistivity_times_mean_free_path_1e-16_ohm_m2": 20.3, "lowest_plasma_frequency_eV": 2.02, "highest_plasma_frequency_eV": 3.49, "resistivity_times_mean_free_path_along_best_axis_1e-16_ohm_m2": 16.3, "resistivity_times_mean_free_path_along_worst_axis_1e-16_ohm_m2": 39.8}, "ground_state": {"method": "r²SCAN", "program": "dft", "energy_above_hull_meV_per_atom": 0, "magnetic_order": "antiferromagnetic", "kind_of_order_is_decided_in_this_method": false}, "notes_on_the_results": {"notes": ["The plasma frequency is 3.49 eV in the ab plane and 2.02 along c, with a root mean square of 3.08. On their own k-mesh, these sums have 0.47 states per eV and atom at the Fermi level.", "The resistivity times λ is 16.3 × 10⁻¹⁶ Ω m² in the ab plane and 39.8 along c, with a harmonic mean of 20.3.", "The remaining notes are on the crystal's structure and ground state.", "The magnetic order is undecided, since the lowest states are too close to rank with confidence. DFT often gives a metal weak moments that the real one lacks, so this one's may not be real."]}, "run_times": {"this_property": ["r²SCAN single point with band energies, 21 runs (20 atoms, 288 k-points, spin-polarised): from 64 s (bands at 32 k-points) to 4.3 min (bands at 361 k-points) on 16 vCPUs, summing to 59 min.", "BoltzTraP2, band interpolation and Boltzmann transport, 6 runs (20 atoms, 20 bands): from 4 s (32 irreducible k-points) to 65 s (2,890 irreducible k-points) on 4 vCPUs (Intel Xeon), summing to 96 s.", "Together these used 16 vCPU-hours."]}}